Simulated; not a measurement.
{"formula": "Cs2HgGeS4", "space_group": "C2", "property": "relaxed structure and formation energy", "method": {"name": "r²SCAN+rVV10", "program": "dft"}, "notes": ["A learned potential took the relaxation's first steps, and DFT finished it. No distortion of lower symmetry was looked for, except any that an order of spins or orbitals brings, so the crystal may be unstable against one.", "The values with spin–orbit coupling rest on a further run, with no atom moved. All the others leave it out.", "The hull is built from a list of measured and predicted phases of these elements, in the same method. Most of those were relaxed by a learned potential and then loosely by DFT, which in a few left the potential's cell as it was.", "A label such as Cs1 counts that element's sites, in the structure's order.", "Our list of phases has no other structure of this formula, so none was compared.", "The gap in r²SCAN+rVV10 is typically 20 to 30% too narrow, by our tests."], "values": {"formation_energy_eV_per_atom": -0.903, "energy_above_hull_meV_per_atom": 30, "cohesive_energy_eV_per_atom": 3.24, "band_gap_eV": 2.49, "gap_is_direct": false, "least_direct_gap_eV": 2.56, "density_g_per_cm3": 4.58, "volume_Å3_per_atom": 30.27, "magnetic_order": "none", "formation_energy_with_spin_orbit_eV_per_atom": -0.906, "band_gap_with_spin_orbit_eV": 2.49, "least_direct_gap_with_spin_orbit_eV": 2.56, "dimensions_of_bonding": 3, "is_polar": true, "nearest_neighbours_Å": {"Ge–S": 2.18, "Hg–S": 2.37, "Cs–S": 3.34}, "neighbours": {"Cs1": "6 S (2 at 3.34, 2 at 3.41 and 2 at 3.66 Å)", "Cs2": "8 S (2 at 3.54, 4 at 3.67 and 2 at 3.77 Å)", "Hg": "4 S (2 at 2.37 and 2 at 3.01 Å, the nearest two 173° apart) [HgS₄, with angles of 87, 96, 109 and 173°]", "Ge": "4 S (2 at 2.18 and 2 at 2.29 Å) [GeS₄ tetrahedron, angles 105 to 124°]", "S1": "1 Ge at 2.29 Å, 1 Hg at 2.37 Å (Ge–S–Hg 115°) and 3 Cs (1 at 3.34, 1 at 3.54 and 1 at 3.67 Å)", "S2": "1 Ge at 2.18 Å, 1 Hg at 3.01 Å (Ge–S–Hg 134°) and 4 Cs at 3.41 to 3.77 Å"}, "shortest_distances_of_other_pairs_Å": {"Hg–Ge": 3.93, "Cs–Cs": 3.95}, "lowest_mixture_of_other_formulas": [{"formula": "Cs2GeS3", "space_group": "C2/m", "share_of_atoms": 0.75, "formation_energy_eV_per_atom": -1.163, "structure_is_by_analogy": true}, {"formula": "HgS", "space_group": "P3_221", "share_of_atoms": 0.25, "formation_energy_eV_per_atom": -0.242, "structure_is_from": "the Materials Project"}], "energy_above_that_mixture_meV_per_atom": 30}, "structure": {"cell": {"a": 10.423, "b": 8.532, "c": 7.263, "beta": 131.42}, "sites": [["Cs", "2a", 0, 0, 0], ["Cs", "2b", 0, 0.8172, 0.5], ["Hg", "2a", 0, 0.4784, 0], ["Ge", "2b", 0, 0.3034, 0.5], ["S", "4c", 0.1343, 0.4622, 0.4191], ["S", "4c", 0.2061, 0.1829, 0.8412]], "relaxed_in": "r²SCAN+rVV10", "before_relaxation": {"source": "a calculated one from the Alexandria database", "space_group": "C2", "cell": {"a": 10.63, "b": 8.849, "c": 7.364, "beta": 131.56}, "sites": [["Cs", "2a", 0, 0, 0], ["Cs", "2b", 0, 0.8041, 0.5], ["Hg", "2a", 0, 0.4776, 0], ["Ge", "2b", 0, 0.2947, 0.5], ["S", "4c", 0.1329, 0.4513, 0.4197], ["S", "4c", 0.2053, 0.1757, 0.8377]]}}, "notes_on_the_results": {"notes": ["Through its 4 S, Hg shares corners with 4 Ge. Through its 4 S, Ge shares corners with 4 Hg. That count leaves out Cs.", "The formation energy is relative to bcc Cs, solid Hg, diamond Ge and orthorhombic S₈.", "No moments survive from a start with parallel spins.", "The band gap is indirect, from a point near k = (0.14, 0.05, 0.17) to Γ. At their nearest, the two edges' k-points lie 0.29 Å⁻¹ apart. The least direct gap lies at Γ. Here k is in the reciprocal axes of the conventional cell."], "on_the_method": {"known_error": "On compounds with a large volume per atom in our tests, it missed measured formation enthalpies by 0.06 eV per atom and volumes by 1.7% on average. Its competing phases and elements may have used any of our builds. Put on one zero, their energies agreed within 0.13 meV per atom in nine of ten, but about one magnetic run in fifty ended in another state."}}, "run_times": {"relaxation_and_ground_state": ["The learned potential PET-MAD, first guess at the structure, which DFT may not use (8 atoms): 20 s on 4 vCPUs (AMD EPYC).", "r²SCAN+rVV10 single point, 3 runs (8 atoms): from 10 s (3×3×3 k-mesh) to 39 s (180 k-points) on 4 vCPUs (Intel Xeon), summing to 78 s.", "r²SCAN+rVV10 relaxation (8 atoms, 45 k-points, 7 steps): 6 s on 16 vCPUs (AMD EPYC).", "r²SCAN+rVV10 single point with band energies (8 atoms, 45 k-points, bands at 69 k-points): 7 s on 16 vCPUs (Intel Xeon).", "r²SCAN+rVV10 single point with band energies, 2 runs (8 atoms, 45 k-points): 10 s (bands at 20 k-points) and 13 s (bands at 15 k-points) on 4 vCPUs (Intel Xeon).", "r²SCAN+rVV10+SOC single point with band energies (8 atoms, 3×3×3 k-mesh, bands at 13 k-points): 12 s on 16 vCPUs (Intel Xeon).", "Together these used 15 vCPU-minutes."]}}